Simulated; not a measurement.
{"fragment": "H", "formula": "H", "covered_by": "dmbd*, 3 in the cell, or 1.9 a nm²", "abbreviations": {"dmbd": "2,3-dimethylbutadiene, C6H10"}, "face": "RuAl(100)", "about": "Part of a network of reactions for the thermal atomic layer deposition of RuAl on itself. The slab was cut from the crystal at rev-vdW-DF2's lattice (a = 2.993 Å), and is 8.8 Å thick, with its lowest 57% of atoms held and Al outermost. In rev-vdW-DF2 it had the lowest surface energy of 8 endings of 5 low-index faces that aren't polar, each in its smallest cell, at chemical potentials midway between those of the film's equilibria with its two neighbouring solids. In rev-vdW-DF2's tests of this slab with Cl, CO and an adatom, a finer k-mesh than the energies' moved an energy of adsorption by up to 0.02 eV (0.9%), a wider cell (where the site was the same) by 0.02 eV (0.9%), and more held layers by 0.02 eV (1.2%), where the percentages are of those energies' mean size.", "method": "Plane-wave PAW DFT in our DFT code. rev-vdW-DF2 made the structures and vibrations, from starts that learned potentials proposed, and r²SCAN+rVV10, optB88-vdW and RPBE are single points on those structures. optB88-vdW is close kin to rev-vdW-DF2, so their agreement shows little. RPBE has no dispersion, so it binds large fragments too weakly, to the slab and to each other. A star marks what is adsorbed. Energies are electronic, with no zero-point energy unless they say so. PET-MAD ran with D3 dispersion. The slab is Al72Ru54, with its lowest 72 atoms held, in a cell of 1.61 nm² by 25 Å, with a dipole correction. Its k-mesh is 2×2 shifted for structures and 3×3 for energies, which are extrapolated from a Gaussian smearing of 0.2 eV. Each energy had a search for lower electronic states. rev-vdW-DF2's also tested for a magnet, and the other methods have spin only where it found one. In a bond or a structure the slab's atoms are marked (s) and the layer's (l), and z is from the slab's highest atom under the layer alone. Atoms count as bonded within 1.22 times the sum of their covalent radii plus 0.1 Å, and hollows of different stacking aren't told apart. Wavenumbers are with the slab held still, so by the reduced mass the stretch of a bond to one of its atoms is too low, by up to about half where that atom is much the lighter. The layer is held still too, so the stretch of a heavy atom's bond to one of its light atoms can be several times too low. The layer's copies are spectators, and whatever the equation names is added to them. Every structure has that same count, which stay whole on the slab but are arranged anew, and its energy is taken against the layer alone, as its own search arranged it, which needn't be the lowest way. What is added can squeeze the spectators into the rest of a small cell, which can cost more than on a wide face at this coverage. Only a metal atom that is added, bare or in a complex, may bond to spectators, and not if one of its ligands is their like. Any other bond to one counts as another species, and so as another step. Whether such a layer would form, or last at a process's temperature, isn't tested here.", "the_layer_alone_in_rev-vdW-DF2": {"copies_by_their_bonds": {"C to 1 Al (×3)": 2, "C to 1 Al (×2)": 1}}, "known_errors": ["Against 9 binding energies of H, O and small molecules on Ru, Rh and Ir, derived from measurements, the mean absolute error was 0.33 eV (29% of the mean size) in rev-vdW-DF2, 0.49 (43%) in r²SCAN+rVV10, 0.33 (29%) in optB88-vdW and 0.29 (25%) in RPBE. In rev-vdW-DF2, all of them were too strong. RPBE's error is mostly that of NH₃ and two alkanes, which it binds too weakly or not at all. In rev-vdW-DF2, 7 differences between them of over 0.2 eV (0.61 on average) were 25% off, and 100% had the right sign. So rev-vdW-DF2 missed our pass mark (0.2 eV and 25%, with differences under 50% off and 85% right in sign). Trends between faces are barely tested. No measured case had a halogen, a precursor or a large ligand, or was on Mo or a compound.", "That check is of clean faces. Among spectators only two values were checked, water's binding among O on Ru and CO's barrier to burning among O on Rh (with 0.44 of a layer, against the measured 0.5), and the mean absolute error was 0.18 eV (20% of the mean size) in rev-vdW-DF2, 0.33 (37%) in r²SCAN+rVV10, 0.18 (21%) in optB88-vdW and 0.27 (30%) in RPBE. These are too few for a pass.", "A lower arrangement may exist. A fragment that is no step's reactant has seldom had such a start.", "Of 161 random states and tops on covered faces, a search twice as long from another seed found one lower by over 0.1 eV for 29 (18%), by 1.12 eV at most, and only a higher one for 25. It found one for 1 of the 2 that had none.", "In 14 random cases with no spin in the narrower cells, VASP's r²SCAN+rVV10 gave the saddles' heights over their two ends within 0.008 eV of this program's on average (1.0% of their mean size), and 0.04 eV at worst."], "search": "The learned potential PET-MAD relaxed 68 starts, and then 32 changes to the lowest. Some were set aside, as it bonded to a spectator (3 starts); a spectator broke up (2 starts). Another learned potential relaxed the lowest again. DFT relaxed 4 of the proposed structures.", "reaction": "0.5 H2(g) → H*", "its_energy_eV": {"covered": {"rev-vdW-DF2": -0.29, "r²SCAN+rVV10": -0.44, "optB88-vdW": -0.23, "RPBE": -0.12, "range": "0.32 eV, 119% of their mean size (0.21 eV without RPBE)", "signs": "agree"}, "clean": {"rev-vdW-DF2": -0.19, "r²SCAN+rVV10": -0.1, "optB88-vdW": -0.25, "RPBE": -0.16}}, "rise_from_the_clean_face_eV": {"rev-vdW-DF2": -0.1, "r²SCAN+rVV10": -0.34, "optB88-vdW": 0.01, "RPBE": 0.04, "range": "0.38 eV, 310% of their mean size (0.35 eV without RPBE)", "signs": "differ, but only by RPBE's"}, "in_rev-vdW-DF2": {"bonded": "H to 1 Ru", "bonded_on_the_clean_face": "H to 1 Al", "bonds_to_the_slab_Å": {"H1–Ru(s)": [1.63]}, "bader_charge_e": -0.41, "work_function_eV": {"the_layer_alone": 3.53, "with_it": 3.51}, "wavenumbers_cm-1": "514 731 1929", "to_the_nearest_spectators_Å": ["H1–C(l) 2.43", "H1–C(l) 3.28", "H1–H(l) 5.69"], "structure_Å": "H1 0.00 0.00 0.17; Ru(s) -0.12 -0.03 -1.46; C(l) -0.46 -1.54 1.99; C(l) 2.76 0.18 1.93; H(l) 3.67 -3.80 2.29"}, "notes": ["Some of the clean face's values are from a cell of another width."], "doubts": ["Some of these results are doubtful; see the notes after them."], "notes_on_the_results": {"doubts": ["The layer alone had the program's warning on its electronic state: density in vacuum."]}, "run_times": ["a search for a fragment's layers with the learned potential PET-MAD (270 atoms): 7,916 s on 16 vCPUs (AMD EPYC).", "anneals by molecular dynamics, and relaxations with a learned potential, and not DFT (174 atoms): 69 s on one shared H100.", "relaxations with a learned potential, and not DFT, 2 runs (174 to 175 atoms): 2 s each on one shared H100.", "rev-vdW-DF2 relaxation of a slab in our DFT code, 9 runs (174 to 175 atoms): 135 to 490 s each on 16 vCPUs (AMD EPYC, Intel Xeon).", "rev-vdW-DF2 single point on a slab in our DFT code, with a search for lower electronic states, 4 runs (174 to 175 atoms): 41 to 382 s each on 16 vCPUs (AMD EPYC, Intel Xeon).", "a search for a fragment's poses with the learned potential PET-MAD (127 atoms): 40 s on 16 vCPUs (AMD EPYC).", "a search for a fragment's poses among spectators with the learned potential PET-MAD (175 atoms): 626 s on 16 vCPUs (AMD EPYC).", "r²SCAN+rVV10 single point on a slab in our DFT code, with a search for lower electronic states, 2 runs (174 to 175 atoms): 233 s each on 16 vCPUs (AMD EPYC).", "optB88-vdW single point on a slab in our DFT code, with a search for lower electronic states, 2 runs (174 to 175 atoms): 83 to 93 s each on 16 vCPUs (AMD EPYC).", "RPBE single point on a slab in our DFT code, with a search for lower electronic states, 2 runs (174 to 175 atoms): 57 to 88 s each on 16 vCPUs (AMD EPYC, Intel Xeon).", "rev-vdW-DF2 force constants of an adsorbate by finite differences in our DFT code (175 atoms): 171 s on 16 vCPUs (AMD EPYC)."]}